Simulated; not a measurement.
{"series": "the step Si–Si + HCl → Si–Cl + H–Si, at the O vacancy of amorphous SiO₂ in a stack of amorphous SiO₂ on amorphous InGaZnO₄ (model 2), by its depth at interface 1, amorphous InGaZnO₄ under amorphous SiO₂", "what_changes": "its depth, and with it the local bonds and strain, which differ from site to site", "about": "These values are gathered from the members' own records, and the series may have further members that aren't given here. A pair of members is compared in the methods that have both. The methods disagree on it if two put it in opposite orders, each by more than any stated margin, and it's otherwise too close to tell if one is within that margin. Signs are counted likewise. A percentage is null where the mean size is within the margin. Agreement between methods doesn't show that they're right.", "quantities": [{"quantity": "the barrier from the start, in eV", "methods_and_checks": ["Plane-wave PAW DFT, with waves that fade out about a cutoff of 510 eV and end at 561, the one k-point (¼, ¼, ¼) and 0.01 eV of Gaussian smearing. A learned potential proposed each route, and r²SCAN and HSE06 each relaxed its ends and its elastic band, unless a member's note says otherwise. The other hybrids are single points on HSE06's path, and the other functionals on r²SCAN's. Each member has its own lowest route, so the partner atoms can differ, as well as what the series changes. A route has a start and an end. Each is this route's own local minimum, with the reactants or the products side by side, and their lowest form can lie well under it. A site alone was relaxed once from the clean stack's structure, with no search for lower forms. Against 10 measured activation energies of H₂'s reaction with dangling bonds and of the H's loss, with zero-point terms, HSE06 was 0.35 eV off on average (16% of their size). That missed our marks, but beat predicting no change between like cases. The others' mean misses were: HISS 0.36 eV (17%), r²SCAN 0.39 eV (18%). At the Si and Ge of a channel, its barriers counted from H₂ in the gas were on average 0.33 eV too low (21%), and its energies to free an H atom 0.48 eV too high (18%). Some of the measured barriers count from H₂ dissolved in the oxide, which could move that first error by 0.1 eV (6%) either way. Those are all in Si, SiGe, SiC or SiO₂, and no other material's, passivant's or step's energy was checked."], "members": [{"member": "at a depth of 1.8 Å (O204, which was bonded to four O)", "note": "In HSE06 and r²SCAN an atom over 5 Å away moves by over 0.4 Å between the ends, so the energies may include a change in the stack itself.", "HSE06": 0.42, "HISS": 0.45, "r²SCAN": 0.33, "r²SCAN+rVV10": 0.34, "RPBE": 0.45}, {"member": "at a depth of 5.4 Å (O130, which was bonded to four O)", "note": "In HSE06 and r²SCAN an atom over 5 Å away moves by over 0.4 Å between the ends, so the energies may include a change in the stack itself.", "HSE06": 1.77, "HISS": 1.87, "r²SCAN": 1.66, "r²SCAN+rVV10": 1.67, "RPBE": 1.65}], "agreement": {"margin": 0.05, "all methods": {"on_each_member's_sign": {"agree": 2, "disagree": 0}, "on_each_pair's_order": {"agree": 1, "disagree": 0}}, "HISS against HSE06": {"on_each_member's_sign": {"agree": 2, "disagree": 0}, "on_each_pair's_order": {"agree": 1, "disagree": 0}, "mean_difference": 0.065, "mean_absolute_difference_as_percent_of_the_mean_size": 5.9, "mean_absolute_difference_in_changes_between_members_as_percent_of_their_mean_size": 5.2}, "r²SCAN against HSE06": {"on_each_member's_sign": {"agree": 2, "disagree": 0}, "on_each_pair's_order": {"agree": 1, "disagree": 0}, "mean_difference": -0.1, "mean_absolute_difference_as_percent_of_the_mean_size": 9.1, "mean_absolute_difference_in_changes_between_members_as_percent_of_their_mean_size": 1.5}, "r²SCAN+rVV10 against HSE06": {"on_each_member's_sign": {"agree": 2, "disagree": 0}, "on_each_pair's_order": {"agree": 1, "disagree": 0}, "mean_difference": -0.09, "mean_absolute_difference_as_percent_of_the_mean_size": 8.2, "mean_absolute_difference_in_changes_between_members_as_percent_of_their_mean_size": 1.5}, "RPBE against HSE06": {"on_each_member's_sign": {"agree": 2, "disagree": 0}, "on_each_pair's_order": {"agree": 1, "disagree": 0}, "mean_difference": -0.045, "mean_absolute_difference_as_percent_of_the_mean_size": 6.8, "mean_absolute_difference_in_changes_between_members_as_percent_of_their_mean_size": 11.1}}}, {"quantity": "the reverse barrier, in eV", "methods_and_checks": ["Plane-wave PAW DFT, with waves that fade out about a cutoff of 510 eV and end at 561, the one k-point (¼, ¼, ¼) and 0.01 eV of Gaussian smearing. A learned potential proposed each route, and r²SCAN and HSE06 each relaxed its ends and its elastic band, unless a member's note says otherwise. The other hybrids are single points on HSE06's path, and the other functionals on r²SCAN's. Each member has its own lowest route, so the partner atoms can differ, as well as what the series changes. A route has a start and an end. Each is this route's own local minimum, with the reactants or the products side by side, and their lowest form can lie well under it. A site alone was relaxed once from the clean stack's structure, with no search for lower forms. Against 10 measured activation energies of H₂'s reaction with dangling bonds and of the H's loss, with zero-point terms, HSE06 was 0.35 eV off on average (16% of their size). That missed our marks, but beat predicting no change between like cases. The others' mean misses were: HISS 0.36 eV (17%), r²SCAN 0.39 eV (18%). At the Si and Ge of a channel, its barriers counted from H₂ in the gas were on average 0.33 eV too low (21%), and its energies to free an H atom 0.48 eV too high (18%). Some of the measured barriers count from H₂ dissolved in the oxide, which could move that first error by 0.1 eV (6%) either way. Those are all in Si, SiGe, SiC or SiO₂, and no other material's, passivant's or step's energy was checked."], "members": [{"member": "at a depth of 1.8 Å (O204, which was bonded to four O)", "note": "In HSE06 and r²SCAN an atom over 5 Å away moves by over 0.4 Å between the ends, so the energies may include a change in the stack itself.", "HSE06": 3.63, "HISS": 4.02, "r²SCAN": 3.57, "r²SCAN+rVV10": 3.58, "RPBE": 2.93}, {"member": "at a depth of 5.4 Å (O130, which was bonded to four O)", "note": "In HSE06 and r²SCAN an atom over 5 Å away moves by over 0.4 Å between the ends, so the energies may include a change in the stack itself.", "HSE06": 1.5, "HISS": 1.58, "r²SCAN": 1.39, "r²SCAN+rVV10": 1.35, "RPBE": 1.53}], "agreement": {"margin": 0.05, "all methods": {"on_each_member's_sign": {"agree": 2, "disagree": 0}, "on_each_pair's_order": {"agree": 1, "disagree": 0}}, "HISS against HSE06": {"on_each_member's_sign": {"agree": 2, "disagree": 0}, "on_each_pair's_order": {"agree": 1, "disagree": 0}, "mean_difference": 0.235, "mean_absolute_difference_as_percent_of_the_mean_size": 9.2, "mean_absolute_difference_in_changes_between_members_as_percent_of_their_mean_size": 14.6}, "r²SCAN against HSE06": {"on_each_member's_sign": {"agree": 2, "disagree": 0}, "on_each_pair's_order": {"agree": 1, "disagree": 0}, "mean_difference": -0.085, "mean_absolute_difference_as_percent_of_the_mean_size": 3.3, "mean_absolute_difference_in_changes_between_members_as_percent_of_their_mean_size": 2.3}, "r²SCAN+rVV10 against HSE06": {"on_each_member's_sign": {"agree": 2, "disagree": 0}, "on_each_pair's_order": {"agree": 1, "disagree": 0}, "mean_difference": -0.1, "mean_absolute_difference_as_percent_of_the_mean_size": 3.9, "mean_absolute_difference_in_changes_between_members_as_percent_of_their_mean_size": 4.7}, "RPBE against HSE06": {"on_each_member's_sign": {"agree": 2, "disagree": 0}, "on_each_pair's_order": {"agree": 1, "disagree": 0}, "mean_difference": -0.335, "mean_absolute_difference_as_percent_of_the_mean_size": 14.2, "mean_absolute_difference_in_changes_between_members_as_percent_of_their_mean_size": 34.3}}}, {"quantity": "the reaction energy, in eV", "methods_and_checks": ["Plane-wave PAW DFT, with waves that fade out about a cutoff of 510 eV and end at 561, the one k-point (¼, ¼, ¼) and 0.01 eV of Gaussian smearing. A learned potential proposed each route, and r²SCAN and HSE06 each relaxed its ends and its elastic band, unless a member's note says otherwise. The other hybrids are single points on HSE06's path, and the other functionals on r²SCAN's. Each member has its own lowest route, so the partner atoms can differ, as well as what the series changes. A route has a start and an end. Each is this route's own local minimum, with the reactants or the products side by side, and their lowest form can lie well under it. A site alone was relaxed once from the clean stack's structure, with no search for lower forms. Against 10 measured activation energies of H₂'s reaction with dangling bonds and of the H's loss, with zero-point terms, HSE06 was 0.35 eV off on average (16% of their size). That missed our marks, but beat predicting no change between like cases. The others' mean misses were: HISS 0.36 eV (17%), r²SCAN 0.39 eV (18%). At the Si and Ge of a channel, its barriers counted from H₂ in the gas were on average 0.33 eV too low (21%), and its energies to free an H atom 0.48 eV too high (18%). Some of the measured barriers count from H₂ dissolved in the oxide, which could move that first error by 0.1 eV (6%) either way. Those are all in Si, SiGe, SiC or SiO₂, and no other material's, passivant's or step's energy was checked."], "members": [{"member": "at a depth of 1.8 Å (O204, which was bonded to four O)", "note": "In HSE06 and r²SCAN an atom over 5 Å away moves by over 0.4 Å between the ends, so the energies may include a change in the stack itself.", "HSE06": -3.21, "HISS": -3.57, "r²SCAN": -3.24, "r²SCAN+rVV10": -3.24, "RPBE": -2.48}, {"member": "at a depth of 5.4 Å (O130, which was bonded to four O)", "note": "In HSE06 and r²SCAN an atom over 5 Å away moves by over 0.4 Å between the ends, so the energies may include a change in the stack itself.", "HSE06": 0.27, "HISS": 0.28, "r²SCAN": 0.27, "r²SCAN+rVV10": 0.32, "RPBE": 0.12}], "agreement": {"margin": 0.05, "all methods": {"on_each_member's_sign": {"agree": 2, "disagree": 0}, "on_each_pair's_order": {"agree": 1, "disagree": 0}}, "HISS against HSE06": {"on_each_member's_sign": {"agree": 2, "disagree": 0}, "on_each_pair's_order": {"agree": 1, "disagree": 0}, "mean_difference": -0.175, "mean_absolute_difference_as_percent_of_the_mean_size": 10.6, "mean_absolute_difference_in_changes_between_members_as_percent_of_their_mean_size": 10.6}, "r²SCAN against HSE06": {"on_each_member's_sign": {"agree": 2, "disagree": 0}, "on_each_pair's_order": {"agree": 1, "disagree": 0}, "mean_difference": -0.015, "mean_absolute_difference_as_percent_of_the_mean_size": 0.9, "mean_absolute_difference_in_changes_between_members_as_percent_of_their_mean_size": 0.9}, "r²SCAN+rVV10 against HSE06": {"on_each_member's_sign": {"agree": 2, "disagree": 0}, "on_each_pair's_order": {"agree": 1, "disagree": 0}, "mean_difference": 0.01, "mean_absolute_difference_as_percent_of_the_mean_size": 2.3, "mean_absolute_difference_in_changes_between_members_as_percent_of_their_mean_size": 2.3}, "RPBE against HSE06": {"on_each_member's_sign": {"agree": 2, "disagree": 0}, "on_each_pair's_order": {"agree": 1, "disagree": 0}, "mean_difference": 0.29, "mean_absolute_difference_as_percent_of_the_mean_size": 25.3, "mean_absolute_difference_in_changes_between_members_as_percent_of_their_mean_size": 25.3}}}, {"quantity": "the top's height over the separated reactants, with the site neutral, any molecule in the gas and any carrier at the band edge of amorphous InGaZnO₄, in eV", "methods_and_checks": ["Plane-wave PAW DFT, with waves that fade out about a cutoff of 510 eV and end at 561, the one k-point (¼, ¼, ¼) and 0.01 eV of Gaussian smearing. A learned potential proposed each route, and r²SCAN and HSE06 each relaxed its ends and its elastic band, unless a member's note says otherwise. The other hybrids are single points on HSE06's path, and the other functionals on r²SCAN's. Each member has its own lowest route, so the partner atoms can differ, as well as what the series changes. A route has a start and an end. Each is this route's own local minimum, with the reactants or the products side by side, and their lowest form can lie well under it. A site alone was relaxed once from the clean stack's structure, with no search for lower forms. Against 10 measured activation energies of H₂'s reaction with dangling bonds and of the H's loss, with zero-point terms, HSE06 was 0.35 eV off on average (16% of their size). That missed our marks, but beat predicting no change between like cases. The others' mean misses were: HISS 0.36 eV (17%), r²SCAN 0.39 eV (18%). At the Si and Ge of a channel, its barriers counted from H₂ in the gas were on average 0.33 eV too low (21%), and its energies to free an H atom 0.48 eV too high (18%). Some of the measured barriers count from H₂ dissolved in the oxide, which could move that first error by 0.1 eV (6%) either way. Those are all in Si, SiGe, SiC or SiO₂, and no other material's, passivant's or step's energy was checked."], "members": [{"member": "at a depth of 1.8 Å (O204, which was bonded to four O)", "note": "In HSE06 and r²SCAN an atom over 5 Å away moves by over 0.4 Å between the ends, so the energies may include a change in the stack itself.", "HSE06": 1.54, "HISS": 1.47, "r²SCAN": 1.15, "r²SCAN+rVV10": 0.82, "RPBE": 2.33}, {"member": "at a depth of 5.4 Å (O130, which was bonded to four O)", "note": "In HSE06 and r²SCAN an atom over 5 Å away moves by over 0.4 Å between the ends, so the energies may include a change in the stack itself.", "HSE06": 1.89, "HISS": 1.92, "r²SCAN": 1.49, "r²SCAN+rVV10": 1.19, "RPBE": 2.25}], "agreement": {"margin": 0.05, "all methods": {"on_each_member's_sign": {"agree": 2, "disagree": 0}, "on_each_pair's_order": {"agree": 0, "disagree": 1}}, "HISS against HSE06": {"on_each_member's_sign": {"agree": 2, "disagree": 0}, "on_each_pair's_order": {"agree": 1, "disagree": 0}, "mean_difference": -0.02, "mean_absolute_difference_as_percent_of_the_mean_size": 2.9, "mean_absolute_difference_in_changes_between_members_as_percent_of_their_mean_size": 28.6}, "r²SCAN against HSE06": {"on_each_member's_sign": {"agree": 2, "disagree": 0}, "on_each_pair's_order": {"agree": 1, "disagree": 0}, "mean_difference": -0.395, "mean_absolute_difference_as_percent_of_the_mean_size": 23.0, "mean_absolute_difference_in_changes_between_members_as_percent_of_their_mean_size": 2.9}, "r²SCAN+rVV10 against HSE06": {"on_each_member's_sign": {"agree": 2, "disagree": 0}, "on_each_pair's_order": {"agree": 1, "disagree": 0}, "mean_difference": -0.71, "mean_absolute_difference_as_percent_of_the_mean_size": 41.4, "mean_absolute_difference_in_changes_between_members_as_percent_of_their_mean_size": 5.7}, "RPBE against HSE06": {"on_each_member's_sign": {"agree": 2, "disagree": 0}, "on_each_pair's_order": {"agree": 0, "disagree": 1}, "mean_difference": 0.575, "mean_absolute_difference_as_percent_of_the_mean_size": 33.5, "mean_absolute_difference_in_changes_between_members_as_percent_of_their_mean_size": 122.9}}}]}